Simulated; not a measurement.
{"formula": "Cs2MoO2S2", "space_group": "C2/c", "property": "Bader charges", "method": {"name": "r²SCAN+rVV10, with Bader's analysis of the density", "program": "our DFT code", "known_error": "In our tests on over 100 crystals, our DFT code's and VASP's mean charges of an element differed by 0.01 e in the median, and by about 0.3 e at most, in perchlorates, where our DFT code's match a calculation with all the electrons."}, "notes": ["A Bader charge is not an oxidation state: in a salt it's usually smaller, and in an alloy it also counts how the atoms share the space.", "Our own script averages the atoms' charges, and gives any maximum of the density on a bond between two like atoms of a non-metal or metalloid to those atoms.", "The remaining notes are on the crystal's structure and ground state.", "The gap in r²SCAN+rVV10 is typically 20 to 30% too narrow, by our tests."], "values": {"mean_charges_e": {"Cs": 0.85, "Mo": 2.2, "O": -1.02, "S": -0.93}, "mean_basin_volumes_Å3": {"Cs": 36.1, "Mo": 12.8, "O": 18.0, "S": 35.8}}, "structure": {"cell": {"a": 11.605, "b": 7.685, "c": 9.777, "beta": 117.91}, "sites": [["Cs", "8f", 0.1976, 0.0598, 0.3364], ["Mo", "4e", 0, 0.5808, 0.25], ["O", "8f", 0.1403, 0.4529, 0.3177], ["S", "8f", 0.0132, 0.2506, 0.9416]], "relaxed_in": "r²SCAN+rVV10", "starting_structure": "a calculated one from the Materials Project"}, "ground_state": {"method": "r²SCAN+rVV10", "program": "our DFT code", "energy_above_hull_meV_per_atom": 0, "magnetic_order": "none"}, "run_times": {"this_property": ["Our DFT code, r²SCAN+rVV10 single point with Bader charges (14 atoms, 120 k-points): 16 s on 16 vCPUs (AMD EPYC)."]}}